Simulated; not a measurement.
{"material": "amorphous Ga₆₄In₃₆ oxide", "nominal_atomic_percent": {"Ga": 25.6, "In": 14.4, "O": 60.0}, "how_its_cells_were_made": "The learned potential PET-MAD-S 1.6 cooled 6 melts of about 100 atoms (starting temperature 3100 to 3500 K) at 67 to 77 K/ps, with its pressure corrected to DFT's, to 45% of their starting temperature, and then to 300 K in a few ps. VASP, in r²SCAN+rVV10 without spin, then relaxed each glass's atoms and volume at 0 K. Springs kept the hot anions from pairing. So fast a quench leaves more disorder than a real glass has, and the composition may really crystallise or unmix.", "cell": "Number 5 of 6. One cell's values scatter about the glass's.", "atoms_in_the_cell": {"Ga": 26, "In": 14, "O": 60}, "structure": {"method": "A learned potential's quench, last relaxed in r²SCAN+rVV10 by our DFT code.", "cubic_cell_side_angstrom": 10.686, "positions_angstrom": {"Ga": [[6.47, 0.28, 4.09], [10.62, 9.01, 4.53], [7.99, 5.97, 3.34], [3.06, 7.43, 10.05], [2.27, 3.84, 4.23], [7.39, 4.4, 9.96], [6.66, 2.73, 7.28], [3.41, 8.34, 1.83], [4.41, 4.75, 9.17], [4.73, 5.76, 3.57], [1.81, 3.6, 9.89], [9.12, 2.64, 4.37], [6.76, 8.85, 2.08], [6.52, 7.74, 9.39], [5.65, 6.1, 0.9], [10.47, 0.47, 1.94], [5.64, 2.88, 4.24], [6.77, 1.78, 1.3], [1.19, 1.13, 5.33], [1.79, 6.55, 4.28], [8.03, 10.44, 10.08], [3.37, 1.84, 7.75], [5.56, 10.37, 7.28], [2.19, 5.35, 1.28], [10.41, 5.69, 9.39], [4.37, 3.4, 1.21]], "In": [[10.11, 3.09, 7.91], [2.25, 9.34, 7.18], [4.13, 8.55, 4.75], [4.65, 0.01, 10.19], [9.56, 8.32, 1.08], [9.93, 8.4, 8.13], [2.15, 6.0, 7.33], [7.31, 8.18, 5.63], [9.78, 3.74, 1.46], [8.86, 0.25, 6.69], [10.0, 5.65, 5.6], [6.03, 5.62, 6.68], [1.17, 0.28, 9.9], [3.19, 0.92, 2.62]], "O": [[9.04, 4.51, 9.08], [6.36, 5.61, 2.68], [7.26, 6.2, 10.53], [1.91, 2.05, 6.7], [3.35, 9.64, 3.11], [5.23, 1.52, 7.48], [4.83, 1.18, 4.19], [4.11, 5.37, 7.46], [8.44, 9.81, 8.43], [0.48, 10.09, 8.1], [0.96, 4.55, 8.42], [7.47, 8.83, 0.19], [10.45, 6.55, 7.45], [6.25, 9.08, 3.97], [3.36, 7.08, 3.43], [6.91, 10.34, 6.04], [6.31, 3.73, 5.77], [2.11, 7.24, 1.05], [6.4, 4.22, 8.34], [4.89, 6.85, 9.84], [9.73, 10.45, 0.3], [3.04, 0.29, 8.76], [6.67, 0.95, 10.31], [7.43, 1.88, 4.39], [4.1, 5.29, 1.76], [1.35, 9.99, 5.26], [1.92, 2.07, 3.89], [3.35, 9.21, 0.13], [9.66, 3.65, 5.9], [1.49, 0.54, 1.27], [9.12, 4.49, 3.33], [2.12, 7.76, 8.53], [8.27, 1.95, 7.72], [3.44, 3.09, 9.05], [4.42, 1.42, 1.01], [10.26, 9.54, 2.79], [0.37, 4.9, 0.38], [2.5, 3.39, 0.99], [10.03, 1.15, 5.22], [7.0, 7.31, 7.6], [2.42, 7.57, 5.83], [7.99, 3.13, 0.59], [5.26, 7.87, 1.64], [0.07, 7.19, 4.25], [9.32, 8.98, 5.89], [5.48, 4.23, 10.64], [9.84, 2.03, 2.63], [2.79, 5.43, 10.0], [1.55, 5.06, 3.02], [0.5, 2.23, 9.56], [8.05, 6.28, 5.17], [5.4, 6.82, 5.1], [1.52, 5.03, 5.51], [5.68, 9.45, 8.85], [4.11, 4.12, 4.26], [4.1, 9.79, 6.38], [5.83, 2.99, 2.37], [8.24, 7.65, 2.52], [10.12, 7.43, 10.01], [7.03, 0.11, 2.24]]}}, "density": {"method": "The volume that VASP's r²SCAN+rVV10 gave after the learned potential's quench.", "known_error": "It was 4% from the measured density (root mean square) in 45 oxide glasses and dense films.", "g_per_cm3": 5.96}, "thermal_conductivity": {"method": "Calculated by the harmonic theory of Allen and Feldman, in r²SCAN+rVV10 without spin, by our plane-wave PAW DFT code. That relaxed the cell's atoms again at its volume, to 0.003 eV/Å, and found its force constants by perturbation theory, at 500 eV and Γ. They were interpolated to 4×4×4 wavevectors, with the long-ranged forces of the Born charges. A mode's diffusivity sums its couplings to the others by the heat flux, and we gave that sum's delta function a Gaussian's standard deviation of 1.1 meV, which is four spacings of the lower half of the modes. The modes have Bose–Einstein statistics, and the structure is frozen at every temperature. Anharmonicity, the long free paths of sound waves, any electrons' heat and a film's interfaces are left out.", "known_error": "It usually reads low, and it failed its check on films. For about 55 bulk oxide glasses at room temperature, it gave a median 0.8 of the measured value, and 0.65 to 1.1 for eight in ten. About a quarter of those were measured as diffusivities, which we multiplied by our own heat capacities. For 19 oxide and nitride films the median was 0.8 too, but that range was 0.5 to 1.6, and it predicted the changes between one laboratory's films no better than assuming none. In–Zn and In–Ga–Zn oxides read 0.45 to 0.75, and no oxide of Hf or Zr could be checked. Other temperatures are nearly unchecked, and the cold values can be much lower still, as Si₃N₄'s was at 100 K.", "at_300_k_w_per_m_k": 0.81, "along_x_y_and_z_at_300_k_w_per_m_k": [0.703, 0.892, 0.834], "by_temperature_w_per_m_k": {"100 K": 0.439, "150 K": 0.586, "200 K": 0.688, "250 K": 0.759, "300 K": 0.81, "400 K": 0.872, "500 K": 0.906, "600 K": 0.926}}, "dielectric_response": {"method": "Perturbation theory in r²SCAN+rVV10 by our DFT code, on a shifted 2×2×2 mesh, with the ions' part from the harmonic modes at Γ. One soft mode can dominate that part in a cell.", "known_error": "These weren't themselves checked against measurements. In 356 oxide cells both constants were a median 2% above those of a method in VASP, whose static constant erred by about 25% against measured oxides. That one was 1.6 to 1.8 times too high for five of nine films with much La or Zr, and only 0.4 to 0.6 of the four highest measured constants, those of Nb₂O₅, SrTa₂O₆, LaLuO₃ and a bismuth borate.", "electronic_dielectric_constant": 3.99, "static_dielectric_constant": 13.0, "mean_born_charges_e": {"Ga": 2.99, "In": 3.26, "O": -2.06}}, "run_times": ["r²SCAN+rVV10 relaxation, perturbation theory with a field and Allen–Feldman sums in our DFT code (100 atoms): 560 s on 16 vCPUs (AMD EPYC)."]}